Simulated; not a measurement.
{"formula": "YAl", "space_group": "Cmcm", "property": "plasma frequency and Fermi velocity", "method": {"name": "r²SCAN", "program": "The DFT code and BoltzTraP2 26.3.1", "known_error": "In our tests on 28 metals, its plasma frequencies missed the measured ones by 13% in the median and were mostly too high, most of all in the magnets Fe and FeSn, at 1.7 and 2.6 times the measured."}, "notes": ["BoltzTraP2 interpolated the bands from 342 irreducible k-points. The sums over the Fermi surface are at 300 K, without spin–orbit coupling. The plasma frequency is Drude's, unscreened. All electrons are taken to have one mean free path λ, which isn't calculated. Correlations that make electrons heavier are left out.", "These are the figures of the magnetic order that is given, and can change much with that order."], "caution": "The crystal's structure or ground state is in some doubt; see the notes after the results.", "values": {"plasma_frequency_eV": 3.23, "rms_fermi_velocity_1e5_m_per_s": 4.0, "resistivity_times_mean_free_path_1e-16_ohm_m2": 19.7, "lowest_plasma_frequency_eV": 2.71, "highest_plasma_frequency_eV": 3.65, "resistivity_times_mean_free_path_along_best_axis_1e-16_ohm_m2": 15.3, "resistivity_times_mean_free_path_along_worst_axis_1e-16_ohm_m2": 28.2, "spin_polarisation_of_current_percent": 36}, "structure": {"cell": {"a": 4.372, "b": 11.16, "c": 4.193}, "sites": [["Y", "4c", 0, 0.1407, 0.25], ["Al", "4c", 0, 0.4287, 0.25]], "relaxed_in": "r²SCAN", "starting_structure": "a calculated one from the Materials Project"}, "ground_state": {"method": "r²SCAN", "program": "dft", "energy_above_hull_meV_per_atom": 9, "magnetic_order": "ferromagnetic"}, "notes_on_the_results": {"notes": ["The plasma frequency is 3.65 eV along c, 3.26 along a and 2.71 along b, with a root mean square of 3.23.", "The resistivity times λ is 15.3 × 10⁻¹⁶ Ω m² along c, 19.5 along a and 28.2 along b, with a harmonic mean of 19.7.", "The mean plasma frequency is 2.67 eV for the majority spin and 1.82 eV for the minority spin, which add in squares. In these sums the two spins have 0.41 and 0.22 states per eV and atom, with root-mean-square velocities of 4.10 and 3.81 × 10⁵ m/s. With one relaxation time, the current's spin polarisation is 36%, in favour of the majority spin.", "The remaining notes are on the crystal's structure and ground state.", "The crystal lies 9 meV per atom above another structure of this formula, one built by analogy with a form of TbAl, in space group Pbcm.", "DFT often gives a metal weak moments that the real one lacks, so this one's may not be real."]}, "run_times": {"this_property": ["r²SCAN single point with band energies, 3 runs (4 atoms, 2,048 k-points, spin-polarised): from 19 s (bands at 150 k-points) to 38 s (bands at 320 k-points) on 16 vCPUs, summing to 94 s.", "BoltzTraP2, band interpolation and Boltzmann transport, 2 runs (4 atoms, 11 bands): 6 s (150 irreducible k-points) and 6 s (342 irreducible k-points) on 4 vCPUs (Intel Xeon).", "Together these used 26 vCPU-minutes."]}}